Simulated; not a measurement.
{"material": "amorphous HfO₂", "defect": "Ru in place of Hf", "method": "These results are calculated by density functional theory, in the hybrid HSE06 unless a key names another functional. The film is modelled by 6 periodic cells, with no surface, which were chosen from 12 for a low energy and a wide gap. First the learned potential PET-MAD-S 1.6 quenched them from the melt at about 70 K/ps, with springs to keep hot anions from pairing. r²SCAN then aged each by keeping whichever of over 100 local disturbances lowered it, and r²SCAN+rVV10 relaxed it to zero stress. Plain r²SCAN then relaxed its atoms once more. Each site is a random Hf atom of a cell. The film only relaxes about the defect, and isn't melted or annealed with it, so an impurity that was there during growth may be bonded otherwise. Our plane-wave PAW DFT code relaxed each charge at fixed volume and spin, first in r²SCAN (500 eV) from distorted starts and from the neighbouring charges' structures, and then in HSE06 (450 eV) from the best of those, at Γ. Spin–orbit coupling and zero-point motion are left out. Charged cells have Kumagai and Oba's correction, and vertical levels that of Gake et al., both in our own code, with the film's dielectric constants from perturbation theory in r²SCAN, at Γ in one to three of its cells.", "known_error": "In our tests, mostly on vacancies, H and main-group guests in oxides and nitrides, a site's thermodynamic level in HSE06 moved by 0.05 eV in VASP at the same structures (root mean square), by 0.2 in a cell four times as large, and by 0.2 with 60% more starts, which moved a mean of six sites by 0.1. Most hardly moved, and a few by 1 eV or more. Those starts moved HSE06's vertical levels by 0.4 eV, and formation energies in both HSE06 and r²SCAN by 0.2, apart from two sites in Si₃N₄. Where we compared them, HSE06's gaps of such cells lay from about 1.5 eV under measured ones (SiO₂ and AlN) to about 1 over (Nb₂O₅), so whether a level near an edge is in a real film's gap isn't settled.", "check_against_measurements": "In HSE06, eleven vertical levels in amorphous oxides were 0.9 eV from measured absorption, photoemission and detrapping energies (root mean square), which misses our bar of 0.6, though an absorption also has the attraction that these leave out. The error in a change was 1.2 eV, against 2.1 for predicting none. HSE06's thermodynamic levels in two silicate glasses failed against redox potentials in melts: under 80% of pairs were in order, and changes were worse than predicting none. A melt compensates each charge and these cells don't, and the errors follow the defect's charge, by about 1 eV for each unit.", "definitions": "A level is the Fermi level at which two relaxed charges are equal in energy, whatever barrier lies between them. A vertical level keeps the atoms of its first charge, and has no attraction between electron and hole. Each method's edges are its own highest filled and lowest empty levels of the same cell with nothing added. They can be tail states, and they and the film's own traps can lie on the miscoordinated atoms that a fast quench leaves. U is the level at which a charge gains an electron less that at which it loses one. It is given only at sites where every carrier is on or beside the defect, and the spin on the Ru changes in both steps with no bond between anions made or broken, so its mean needn't be the difference of the mean levels. A carrier counts as spread if under about half of it lies in a sphere of 15 atoms' volume. So small a cell can't hold a shallow, hydrogen-like state. A state with no unpaired electron is spin-restricted. Each method has its own state of each charge, which is the lowest that it found, except that one with a spread carrier has to be 0.7 eV lower to count, and one with a carrier trapped elsewhere 0.5 eV. Charges that weren't tried can be lower, as the film itself can trap further carriers. A bond is any contact within 0.45 Å of the covalent radii's sum that no third atom bridges at over 80°. Formation energies have the Fermi level at the method's own valence edge, and exchange atoms with hcp Ru and hcp Hf. They leave out what the glass itself gained, where undoing the defect shows a gain. If the Ru held all the change, its formal valence would be the charge plus 4. An atom's spin or share is that in its Voronoi cell.", "charges_tried": ["+2", "+1", "0", "−1", "−2"], "site": "2 of 6", "place_angstrom": [10.19, 6.52, 2.88], "bonds_of_the_Hf_that_was_there_in_r2scan": "O at 2.00, O at 2.08, O at 2.09, O at 2.15, O at 2.27, O at 2.27, O at 2.49 Å", "the_host_cells_atoms_by_number_of_bonds_in_r2scan": {"Hf": {"6": 9, "7": 20, "8": 6, "9": 1}, "O": {"2": 1, "3": 37, "4": 32, "5": 2}}, "structure_before_relaxing_made_from_the_r2scan_host": {"lattice_angstrom": [[10.716, 0.198, -0.135], [0.195, 10.856, 0.181], [-0.131, 0.181, 10.721]], "positions_angstrom": {"Hf1": [1.67, 3.96, 5.41], "Hf2": [6.84, 9.04, 3.73], "Hf3": [1.4, 0.49, 5.13], "Hf4": [10.37, 1.7, 2.47], "Hf5": [6.75, 5.89, 2.44], "Hf6": [5.94, 1.47, 8.75], "Hf7": [9.3, 11.17, 10.78], "Hf8": [10.06, 5.91, 7.61], "Hf9": [9.34, 3.9, 4.69], "Hf10": [2.89, 4.46, 9.14], "Hf11": [5.9, 4.32, 7.35], "Hf12": [5.94, 4.17, 10.67], "Hf13": [2.96, 1.64, 7.52], "Hf14": [10.06, 9.2, 4.92], "Hf15": [5.26, 6.97, 9.06], "Hf16": [3.14, 9.58, 9.57], "Hf17": [7.66, 6.71, 5.67], "Hf18": [6.6, 9.41, 0.5], "Hf19": [2.44, 4.19, 1.81], "Hf20": [4.82, 9.37, 6.46], "Hf21": [9.97, 4.2, 0.06], "Hf22": [1.61, 8.99, 2.24], "Hf23": [7.77, 9.19, 8.01], "Hf24": [6.88, 1.93, 2.2], "Hf25": [0.23, 10.12, 8.13], "Hf26": [4.4, 6.13, 4.87], "Hf27": [4.11, 7.13, 1.28], "Hf28": [2.0, 7.46, 6.84], "Hf29": [1.72, 1.21, 0.14], "Hf30": [8.98, 7.84, 10.76], "Hf31": [9.47, 2.66, 7.6], "Hf32": [4.57, 2.64, 4.63], "Hf33": [1.31, 6.86, 10.36], "Hf34": [4.22, 10.75, 2.73], "Hf35": [7.54, 0.67, 5.51], "O36": [5.91, 6.32, 6.53], "O37": [1.08, 9.46, 6.24], "O38": [8.3, 10.36, 4.19], "O39": [10.89, 7.74, 1.1], "O40": [1.42, 5.94, 8.25], "O41": [3.9, 3.96, 0.49], "O42": [8.36, 4.91, 6.44], "O43": [4.77, 8.72, 10.52], "O44": [1.63, 2.27, 1.87], "O45": [2.92, 12.92, 5.52], "O46": [9.86, 4.17, 8.78], "O47": [5.77, 6.01, 0.48], "O48": [3.08, 4.05, 3.8], "O49": [10.38, 2.18, 0.23], "O50": [2.34, 2.45, 9.4], "O51": [8.77, 2.79, 3.06], "O52": [10.02, 6.48, 9.68], "O53": [5.26, 10.09, 4.49], "O54": [4.22, 5.5, 7.98], "O55": [8.57, 6.46, 1.55], "O56": [6.48, 1.84, 4.32], "O57": [3.57, 8.38, 7.98], "O58": [6.67, 10.97, 7.29], "O59": [7.33, 10.84, 9.79], "O60": [0.13, 5.08, 4.43], "O61": [7.0, 8.8, 5.87], "O62": [0.42, 2.4, 4.34], "O63": [8.83, 2.14, 5.75], "O64": [1.35, 4.74, 10.56], "O65": [10.68, 10.97, 4.02], "O66": [6.36, 8.0, 1.96], "O67": [7.37, 2.75, 7.96], "O68": [8.59, 9.35, 1.06], "O69": [3.64, 8.67, 2.54], "O70": [2.53, 3.62, 7.25], "O71": [4.54, 1.8, 2.78], "O72": [8.55, 0.98, 1.52], "O73": [10.65, 4.05, 6.44], "O74": [2.51, 5.83, 5.66], "O75": [3.22, 0.0, 0.67], "O76": [6.55, 5.36, 8.98], "O77": [4.63, 5.95, 2.85], "O78": [8.79, 7.82, 4.11], "O79": [1.26, 8.44, 8.75], "O80": [4.18, 0.38, 8.78], "O81": [0.54, 10.55, 1.32], "O82": [3.32, 10.74, 6.54], "O83": [2.19, -0.24, 3.37], "O84": [8.21, 5.38, 3.88], "O85": [5.37, 4.34, 5.25], "O86": [2.31, 6.24, 1.68], "O87": [6.34, 3.89, 2.11], "O88": [6.27, 7.04, 4.18], "O89": [4.9, 2.24, 6.76], "O90": [5.87, 8.63, 8.04], "O91": [10.81, 4.87, 1.8], "O92": [6.27, 1.91, 0.17], "O93": [0.72, 1.14, 7.0], "O94": [8.09, 4.01, 0.23], "O95": [6.27, 10.57, 2.16], "O96": [10.72, 7.36, 6.23], "O97": [2.37, 8.43, 0.4], "O98": [3.75, 7.97, 5.53], "O99": [9.25, 10.14, 6.7], "O100": [8.51, 7.34, 7.49], "O101": [0.61, 8.02, 3.7], "O102": [9.55, 9.42, 9.36], "O103": [4.92, 3.32, 8.99], "O104": [7.22, 8.08, 9.89], "O105": [3.35, 6.57, 10.04], "O106": [1.63, 10.9, 9.43], "O107": [9.58, 1.03, 8.72], "Ru108": [10.19, 6.52, 2.88]}}, "gap_in_hse06_ev": 5.43, "gap_in_r2scan_ev": 4.33, "levels": [{"charges": "+2/+1", "above_valence_edge_in_hse06_ev": 0.82, "below_conduction_edge_in_hse06_ev": 4.61, "above_valence_edge_in_r2scan_ev": 0.37}, {"charges": "+1/0", "above_valence_edge_in_hse06_ev": 1.65, "below_conduction_edge_in_hse06_ev": 3.79, "above_valence_edge_in_r2scan_ev": 1.18}, {"charges": "0/−1", "above_valence_edge_in_hse06_ev": 2.51, "below_conduction_edge_in_hse06_ev": 2.92, "above_valence_edge_in_r2scan_ev": 1.93}, {"charges": "−1/−2", "above_valence_edge_in_hse06_ev": 3.1, "below_conduction_edge_in_hse06_ev": 2.33, "above_valence_edge_in_r2scan_ev": 2.41}], "vertical_levels": [{"from_charge": "+2", "to_charge": "+1", "above_valence_edge_in_hse06_ev": 2.07, "below_conduction_edge_in_hse06_ev": 3.36}, {"from_charge": "+1", "to_charge": "+2", "above_valence_edge_in_hse06_ev": -0.21, "below_conduction_edge_in_hse06_ev": 5.64, "notes_on_hse06": ["Here it lies within the valence band."]}, {"from_charge": "+1", "to_charge": "0", "above_valence_edge_in_hse06_ev": 2.58, "below_conduction_edge_in_hse06_ev": 2.85}, {"from_charge": "0", "to_charge": "+1", "above_valence_edge_in_hse06_ev": 0.75, "below_conduction_edge_in_hse06_ev": 4.68}, {"from_charge": "0", "to_charge": "−1", "above_valence_edge_in_hse06_ev": 3.59, "below_conduction_edge_in_hse06_ev": 1.84}, {"from_charge": "−1", "to_charge": "0", "above_valence_edge_in_hse06_ev": 1.21, "below_conduction_edge_in_hse06_ev": 4.22}, {"from_charge": "−1", "to_charge": "−2", "above_valence_edge_in_hse06_ev": 4.28, "below_conduction_edge_in_hse06_ev": 1.15}, {"from_charge": "−2", "to_charge": "−1", "above_valence_edge_in_hse06_ev": 1.96, "below_conduction_edge_in_hse06_ev": 3.47}], "u_by_charge_in_hse06_ev": {"+1": 0.83, "0": 0.86, "−1": 0.59}, "states_in_hse06": [{"charge": "+2", "unpaired_electrons": 2, "carriers": "on or beside the defect", "lowest_of_the_charges_tried_at_fermi_levels": "below 0.82 eV", "formation_energy_in_r2scan_ev": 7.04, "correction_included_in_hse06_ev": 0.15, "bonds_of_the_added_Ru": "O at 1.73, O at 1.77, O at 1.90, O at 1.95, O at 2.02, O at 2.15 Å", "atoms_with_most_spin": [{"atom": "Ru108", "spin": 1.13}, {"atom": "O55", "spin": 0.35, "from_the_added_atom_angstrom": 1.7, "bonds": "Ru at 1.73, Hf at 2.18, Hf at 2.83 Å"}, {"atom": "O60", "spin": 0.23, "from_the_added_atom_angstrom": 1.8, "bonds": "Ru at 1.77, Hf at 2.27, Hf at 2.39 Å"}], "other_minima": [{"uncorrected_energy_over_this_in_hse06_ev": 0.33, "unpaired_electrons": 4, "carriers": "some trapped elsewhere in the film"}], "unpaired_electrons_tried_in_either_method": [0, 2, 4], "starts": {"HSE06": 2, "r²SCAN": 18}, "largest_force_ev_per_angstrom": 0.017, "relaxed_positions_of_atoms_that_moved_over_0.15_angstrom": {"Hf8": [9.93, 6.0, 7.57], "Hf10": [2.64, 4.5, 9.17], "Hf11": [5.74, 4.28, 7.46], "Hf12": [5.57, 4.12, 10.66], "Hf15": [5.47, 6.96, 8.99], "Hf16": [3.27, 9.57, 9.45], "Hf17": [7.44, 6.66, 5.7], "Hf19": [2.35, 4.06, 1.9], "Hf20": [4.8, 9.21, 6.43], "Hf21": [10.02, 4.37, 0.1], "Hf22": [1.69, 9.11, 2.16], "Hf26": [4.13, 6.05, 4.59], "Hf27": [4.0, 7.07, 1.16], "Hf30": [8.86, 7.55, 11.14], "Hf31": [9.36, 2.79, 7.63], "Hf33": [1.15, 7.11, 10.08], "O36": [5.91, 6.38, 6.98], "O39": [11.03, 7.65, 1.0], "O41": [3.72, 3.87, 0.45], "O46": [9.7, 4.28, 8.84], "O47": [5.63, 6.03, 0.37], "O49": [10.29, 2.38, 0.35], "O50": [2.13, 2.51, 9.38], "O52": [9.9, 6.64, 9.64], "O54": [4.22, 5.41, 8.36], "O55": [9.38, 6.87, 2.51], "O57": [3.64, 8.12, 8.02], "O58": [6.87, 11.06, 7.36], "O60": [0.13, 5.36, 4.43], "O61": [6.8, 8.81, 5.94], "O62": [0.36, 2.64, 4.28], "O64": [1.15, 4.87, 10.67], "O66": [6.88, 7.81, 1.93], "O76": [6.58, 5.1, 9.14], "O77": [4.63, 5.8, 2.63], "O78": [8.54, 7.9, 4.46], "O79": [1.31, 8.53, 8.61], "O82": [3.36, 10.65, 6.7], "O84": [7.86, 5.26, 4.0], "O85": [5.21, 4.49, 5.35], "O86": [2.14, 6.22, 2.37], "O87": [6.39, 3.84, 1.91], "O88": [6.0, 7.03, 4.22], "O90": [5.84, 8.88, 8.21], "O91": [10.94, 4.7, 1.98], "O92": [6.47, 2.02, 0.11], "O94": [8.39, 5.43, 0.85], "O98": [3.63, 7.88, 5.48], "O102": [9.59, 9.55, 9.27], "O103": [4.78, 3.12, 8.98], "O105": [3.02, 6.44, 10.25], "O106": [1.76, 10.91, 9.34], "O107": [9.67, 1.18, 8.76], "Ru108": [11.03, 6.46, 2.79]}}, {"charge": "+1", "unpaired_electrons": 3, "carriers": "on or beside the defect", "lowest_of_the_charges_tried_at_fermi_levels": "above 0.82 eV and below 1.65 eV", "formation_energy_in_r2scan_ev": 7.41, "correction_included_in_hse06_ev": 0.02, "bonds_of_the_added_Ru": "O at 1.81, O at 1.86, O at 1.95, O at 2.00, O at 2.06, O at 2.10 Å", "atoms_with_most_spin": [{"atom": "Ru108", "spin": 1.91}, {"atom": "O55", "spin": 0.43, "from_the_added_atom_angstrom": 1.8, "bonds": "Ru at 1.81, Hf at 2.17, Hf at 2.44 Å"}, {"atom": "O60", "spin": 0.26, "from_the_added_atom_angstrom": 1.9, "bonds": "Ru at 1.86, Hf at 2.12, Hf at 2.40 Å"}], "unpaired_electrons_tried_in_either_method": [1, 3], "starts": {"HSE06": 1, "r²SCAN": 12}, "largest_force_ev_per_angstrom": 0.021, "relaxed_positions_of_atoms_that_moved_over_0.15_angstrom": {"Hf5": [7.03, 5.76, 2.27], "Hf8": [9.97, 6.02, 7.54], "Hf9": [9.23, 4.03, 4.69], "Hf10": [2.7, 4.46, 9.13], "Hf11": [5.77, 4.3, 7.46], "Hf12": [5.6, 4.11, 10.68], "Hf16": [3.44, 9.56, 9.24], "Hf17": [7.43, 6.72, 5.76], "Hf18": [6.67, 9.27, 0.54], "Hf19": [2.37, 4.07, 1.9], "Hf20": [4.84, 9.0, 6.38], "Hf21": [10.11, 4.37, 0.03], "Hf22": [1.77, 9.12, 2.09], "Hf26": [4.07, 6.09, 4.51], "Hf30": [8.97, 7.58, 11.05], "Hf31": [9.34, 2.77, 7.64], "Hf33": [1.29, 7.11, 10.03], "O36": [5.96, 6.49, 7.09], "O39": [11.13, 7.6, 0.98], "O41": [3.76, 3.88, 0.49], "O45": [3.03, 12.72, 5.53], "O46": [9.77, 4.3, 8.79], "O49": [10.29, 2.38, 0.3], "O50": [2.16, 2.49, 9.39], "O52": [10.01, 6.66, 9.58], "O54": [4.21, 5.39, 8.25], "O55": [9.25, 6.78, 2.4], "O57": [3.66, 7.92, 7.97], "O58": [7.02, 11.15, 7.51], "O59": [7.33, 10.81, 9.96], "O60": [0.05, 5.23, 4.36], "O61": [6.91, 8.99, 6.08], "O64": [1.23, 4.89, 10.62], "O66": [6.76, 7.83, 2.03], "O68": [8.71, 9.26, 1.03], "O74": [2.36, 5.72, 5.64], "O75": [3.05, -0.01, 0.89], "O76": [6.56, 5.12, 9.15], "O77": [4.92, 5.85, 2.7], "O78": [8.49, 7.92, 4.45], "O79": [1.34, 8.51, 8.52], "O80": [4.26, 0.51, 9.05], "O82": [3.52, 10.42, 7.09], "O84": [7.72, 5.28, 4.08], "O85": [5.15, 4.56, 5.4], "O86": [2.36, 6.17, 2.46], "O87": [6.5, 3.84, 1.88], "O88": [5.81, 7.33, 4.59], "O90": [5.74, 8.97, 8.29], "O91": [10.99, 4.71, 1.9], "O92": [6.47, 2.02, 0.13], "O93": [0.88, 1.14, 6.96], "O94": [8.44, 5.41, 0.66], "O97": [2.44, 8.47, 0.24], "O98": [3.44, 7.89, 5.38], "O101": [0.6, 8.14, 3.55], "O103": [4.8, 3.16, 9.0], "O105": [3.17, 6.43, 10.23], "O106": [1.85, 10.87, 9.32], "O107": [9.71, 1.16, 8.76], "Ru108": [11.01, 6.49, 2.71]}}, {"charge": "0", "unpaired_electrons": 2, "carriers": "on or beside the defect", "lowest_of_the_charges_tried_at_fermi_levels": "above 1.65 eV and below 2.51 eV", "formation_energy_in_r2scan_ev": 8.59, "bonds_of_the_added_Ru": "O at 1.83, O at 1.99, O at 2.02, O at 2.06, O at 2.09, O at 2.11 Å", "atoms_with_most_spin": [{"atom": "Ru108", "spin": 1.42}, {"atom": "O55", "spin": 0.34, "from_the_added_atom_angstrom": 1.8, "bonds": "Ru at 1.83, Hf at 2.13, Hf at 2.37 Å"}], "other_minima": [{"uncorrected_energy_over_this_in_hse06_ev": 0.74, "unpaired_electrons": 4}], "unpaired_electrons_tried_in_either_method": [0, 2, 4], "starts": {"HSE06": 2, "r²SCAN": 17}, "largest_force_ev_per_angstrom": 0.055, "relaxed_positions_of_atoms_that_moved_over_0.15_angstrom": {"Hf3": [1.3, 0.5, 5.01], "Hf5": [7.08, 5.76, 2.26], "Hf9": [9.23, 4.05, 4.68], "Hf10": [2.71, 4.46, 9.11], "Hf11": [5.76, 4.31, 7.46], "Hf12": [5.6, 4.12, 10.69], "Hf16": [3.46, 9.57, 9.24], "Hf17": [7.44, 6.73, 5.76], "Hf18": [6.68, 9.26, 0.54], "Hf19": [2.36, 4.05, 1.9], "Hf20": [4.84, 8.99, 6.37], "Hf21": [10.12, 4.37, 0.05], "Hf22": [1.74, 9.09, 2.08], "Hf26": [4.09, 6.09, 4.52], "Hf28": [1.93, 7.45, 6.7], "Hf30": [8.99, 7.58, 11.06], "Hf31": [9.32, 2.78, 7.64], "Hf33": [1.3, 7.11, 10.04], "O36": [5.96, 6.52, 7.09], "O39": [11.12, 7.69, 0.95], "O45": [3.05, 12.7, 5.51], "O46": [9.76, 4.3, 8.81], "O49": [10.3, 2.37, 0.29], "O50": [2.16, 2.5, 9.38], "O52": [10.02, 6.66, 9.59], "O54": [4.19, 5.4, 8.18], "O55": [9.22, 6.75, 2.37], "O57": [3.65, 7.94, 7.97], "O58": [7.05, 11.17, 7.53], "O59": [7.32, 10.82, 9.98], "O61": [6.92, 9.04, 6.09], "O64": [1.25, 4.91, 10.62], "O66": [6.75, 7.84, 2.05], "O67": [7.34, 2.88, 8.03], "O68": [8.71, 9.27, 1.02], "O74": [2.37, 5.73, 5.62], "O75": [3.1, -0.01, 0.84], "O76": [6.52, 5.14, 9.15], "O77": [4.94, 5.87, 2.73], "O78": [8.48, 7.92, 4.46], "O79": [1.31, 8.5, 8.52], "O80": [4.26, 0.53, 9.04], "O82": [3.54, 10.42, 7.09], "O84": [7.7, 5.29, 4.09], "O85": [5.16, 4.55, 5.4], "O86": [2.36, 6.15, 2.38], "O87": [6.5, 3.84, 1.91], "O88": [5.8, 7.35, 4.62], "O90": [5.73, 8.98, 8.29], "O91": [10.99, 4.57, 1.92], "O92": [6.47, 2.03, 0.14], "O93": [0.9, 1.11, 6.95], "O94": [8.43, 5.37, 0.62], "O97": [2.47, 8.47, 0.22], "O98": [3.44, 7.9, 5.38], "O101": [0.6, 8.15, 3.53], "O102": [9.6, 9.54, 9.28], "O103": [4.79, 3.18, 9.01], "O105": [3.21, 6.43, 10.18], "O106": [1.86, 10.86, 9.31], "O107": [9.72, 1.17, 8.75], "Ru108": [11.01, 6.46, 2.64]}}, {"charge": "−1", "unpaired_electrons": 1, "carriers": "on or beside the defect", "lowest_of_the_charges_tried_at_fermi_levels": "above 2.51 eV and below 3.10 eV", "formation_energy_in_r2scan_ev": 10.52, "correction_included_in_hse06_ev": 0.17, "bonds_of_the_added_Ru": "O at 2.01, O at 2.08, O at 2.10, O at 2.11, O at 2.11, O at 2.12 Å", "atoms_with_most_spin": [{"atom": "Ru108", "spin": 0.84}], "other_minima": [{"uncorrected_energy_over_this_in_hse06_ev": 0.09, "unpaired_electrons": 3}], "unpaired_electrons_tried_in_either_method": [1, 3, 5], "starts": {"HSE06": 2, "r²SCAN": 22}, "largest_force_ev_per_angstrom": 0.017, "relaxed_positions_of_atoms_that_moved_over_0.15_angstrom": {"Hf3": [1.3, 0.5, 4.96], "Hf4": [10.33, 1.93, 2.4], "Hf5": [7.14, 5.7, 2.13], "Hf9": [9.21, 4.12, 4.68], "Hf14": [10.04, 9.15, 4.73], "Hf16": [3.51, 9.59, 9.21], "Hf17": [7.47, 6.79, 5.74], "Hf18": [6.68, 9.28, 0.54], "Hf19": [2.39, 4.05, 1.82], "Hf20": [4.88, 8.93, 6.33], "Hf21": [9.99, 4.42, 0.08], "Hf22": [1.77, 9.06, 1.99], "Hf26": [4.12, 6.09, 4.5], "Hf28": [1.92, 7.43, 6.67], "Hf30": [9.16, 7.92, 10.9], "Hf31": [9.34, 2.79, 7.63], "Hf33": [1.39, 7.03, 10.0], "O36": [5.92, 6.63, 7.01], "O37": [1.05, 9.49, 6.06], "O39": [11.23, 7.72, 0.88], "O44": [1.73, 2.1, 1.83], "O45": [3.07, 12.67, 5.49], "O49": [10.33, 2.33, 0.24], "O51": [8.72, 2.96, 3.07], "O55": [9.13, 6.44, 1.72], "O57": [3.62, 7.95, 7.94], "O58": [7.03, 11.19, 7.49], "O60": [0.04, 5.07, 4.3], "O61": [6.97, 9.03, 6.07], "O64": [1.33, 4.91, 10.61], "O65": [10.61, 11.1, 3.87], "O66": [6.73, 7.86, 2.03], "O67": [7.37, 2.9, 8.05], "O69": [3.77, 8.61, 2.42], "O74": [2.36, 5.73, 5.57], "O75": [3.08, -0.07, 0.82], "O77": [4.99, 5.93, 2.73], "O78": [8.51, 7.9, 4.34], "O79": [1.21, 8.43, 8.48], "O80": [4.28, 0.56, 9.01], "O81": [0.54, 10.53, 1.09], "O82": [3.58, 10.4, 7.06], "O83": [2.2, -0.4, 3.38], "O84": [7.74, 5.39, 4.04], "O85": [5.21, 4.56, 5.36], "O86": [2.42, 6.14, 2.28], "O88": [5.8, 7.41, 4.62], "O90": [5.73, 8.97, 8.27], "O91": [10.99, 4.4, 1.86], "O92": [6.48, 1.98, 0.16], "O93": [0.9, 1.08, 6.91], "O94": [8.05, 4.52, 0.52], "O96": [10.67, 7.36, 6.09], "O97": [2.53, 8.43, 0.12], "O98": [3.43, 7.89, 5.35], "O101": [0.54, 8.16, 3.42], "O104": [7.39, 8.04, 9.91], "O105": [3.34, 6.41, 10.1], "O106": [1.89, 10.84, 9.25], "O107": [9.73, 1.15, 8.7], "Ru108": [11.05, 6.39, 2.51]}}, {"charge": "−2", "unpaired_electrons": 2, "carriers": "on or beside the defect", "lowest_of_the_charges_tried_at_fermi_levels": "above 3.10 eV", "formation_energy_in_r2scan_ev": 12.93, "correction_included_in_hse06_ev": 0.54, "bonds_of_the_added_Ru": "O at 2.00, O at 2.13, O at 2.15, O at 2.20, O at 2.37 Å", "atoms_with_most_spin": [{"atom": "Ru108", "spin": 1.74}], "other_minima": [{"uncorrected_energy_over_this_in_hse06_ev": 0.14, "unpaired_electrons": 0}, {"uncorrected_energy_over_this_in_hse06_ev": 0.67, "unpaired_electrons": 4}], "unpaired_electrons_tried_in_either_method": [0, 2, 4], "starts": {"HSE06": 4, "r²SCAN": 22}, "largest_force_ev_per_angstrom": 0.011, "relaxed_positions_of_atoms_that_moved_over_0.15_angstrom": {"Hf21": [9.8, 4.33, 0.17], "Hf30": [8.94, 7.74, 11.07], "Hf31": [9.29, 2.83, 7.67], "O44": [1.79, 2.1, 1.9], "O46": [9.79, 4.29, 8.87], "O55": [8.64, 5.89, 1.33], "O58": [6.79, 11.05, 7.35], "O66": [6.84, 7.91, 1.92], "O78": [8.64, 7.88, 4.28], "O84": [7.89, 5.3, 4.08], "O91": [10.92, 4.35, 1.91], "O92": [6.11, 1.85, 0.21], "O94": [8.02, 3.59, 0.14], "Ru108": [10.93, 6.36, 2.68]}}]}